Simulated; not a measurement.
{"formula": "Pd4InAl3", "space_group": "R-3m", "property": "electric field gradients and quadrupole couplings", "method": {"name": "r²SCAN", "program": "our DFT code", "known_error": "In our tests on 74 crystals, 83 quadrupole couplings of various elements lay typically 10% from the measured ones, and within 25% four times in five, though small ones can be far off."}, "notes": ["The gradients are for atoms at rest. Vzz is the tensor's principal value of largest size. A coupling is the size of eQVzz/h, for the isotope's tabulated quadrupole moment Q (Stone, IAEA, INDC(NDS)-0833, 2021). A site's number counts its element's sites in the structure's order.", "Spin–orbit coupling is left out, which can move the gradients at and beside In. In our tests it moved some heavy elements' by next to nothing, and Bi's in Bi₂Se₃ by over half."], "caution": "Some of these results are doubtful; see the notes after them.", "structure": {"cell": {"a": 4.373, "c": 21.862}, "sites": [["Pd", "6c", 0, 0, 0.129], ["Pd", "6c", 0, 0, 0.3836], ["In", "3a", 0, 0, 0], ["Al", "3b", 0, 0, 0.5], ["Al", "6c", 0, 0, 0.2479]], "relaxed_in": "r²SCAN", "starting_structure": "a calculated one from the Alexandria database"}, "values": {"sites": {"Pd1": {"Vzz_1e21_V_per_m2": 0.75, "asymmetry": 0.0, "isotope": "105Pd", "quadrupole_coupling_size_MHz": 12.0, "highest_NQR_line_MHz": 3.61}, "Pd2": {"Vzz_1e21_V_per_m2": 0.6, "asymmetry": 0.0, "isotope": "105Pd", "quadrupole_coupling_size_MHz": 9.56, "highest_NQR_line_MHz": 2.87}, "In": {"Vzz_1e21_V_per_m2": 0.25, "asymmetry": 0.0, "isotope": "115In", "quadrupole_coupling_size_MHz": 4.73, "highest_NQR_line_MHz": 0.788}, "Al1": {"Vzz_1e21_V_per_m2": -0.66, "asymmetry": 0.0, "Vzz_axis": "along c (towards a neighbouring Pd)", "isotope": "27Al", "quadrupole_coupling_size_MHz": 2.34, "highest_NQR_line_MHz": 0.702}, "Al2": {"Vzz_1e21_V_per_m2": 0.68, "asymmetry": 0.0, "Vzz_axis": "along c (towards a neighbouring Pd)", "isotope": "27Al", "quadrupole_coupling_size_MHz": 2.43, "highest_NQR_line_MHz": 0.728}}}, "ground_state": {"method": "r²SCAN", "program": "our DFT code", "energy_above_hull_meV_per_atom": 56, "magnetic_order": "none"}, "notes_on_the_results": {"notes": ["By Löwdin's projections, Al1's p orbital along the axis of Vzz holds 0.76 electrons, and the two across it 0.75 each on average; Al2's p orbital along the axis of Vzz holds 0.72 electrons, and the two across it 0.75 each on average. These counts move charge from anions to cations, so they compare only between sites with like neighbours, and to about 0.03 electron. In our tests an imbalance of under 0.2 electron followed the gradient poorly.", "The gradient at Pd1 and Pd2 is what is left of large parts that cancel. In our repeats of gradients over 0.3 × 10²¹ V/m² that passed our other checks, our DFT code's and VASP's sizes differed by over a quarter at 3 of 36 sites of Pd and 12 of 55 of Pt.", "At Pd1, Pd2 and In, a coarser mesh of k-points may change the gradient by up to a quarter, or by 0.04 × 10²¹ V/m² where it is small."]}, "run_times": {"this_property": ["Our DFT code, r²SCAN single point with electric field gradients, 2 runs (8 atoms): 8 s (1,728 k-points) and 9 s (4,000 k-points) on 16 vCPUs.", "Our DFT code, r²SCAN single point (8 atoms, 864 k-points): 34 s on 4 vCPUs (Intel Xeon).", "Together these used 6.8 vCPU-minutes."]}}